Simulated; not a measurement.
{"material": "ZnO with Be on 8.33% of the cation sites, as a (0001) film at -3% biaxial strain", "series": ["ZnO with 4 Be on cation sites, in a cell of 48 formula units, as a film: the strain changes", "ZnO with 4 X on cation sites, in a cell of 48 formula units, as a film at -3% strain: the element X changes", "ZnO with n Be on cation sites, in a cell of 48 formula units, as a film at -3% strain: the number n changes"], "method": "Plane-wave PAW DFT in our DFT code, with static nuclei, in a neutral periodic cell of 48 formula units, Zn44Be4O48. Structures were searched with the learned potential PET-MAD, which also proposed the steps, and relaxed on r²SCAN+rVV10's forces at the k-point (¼, ¼, ¼). Values in r²SCAN, PBEsol and LDA are each relaxed again in that functional, on its own lattice, and HSE06's are single points on the r²SCAN+rVV10 structures. Energies, gaps and charges are taken on four k-points that include Γ, after a search for lower electronic states, which also tries spin in the main method, and in the others if the gap is narrow. A gap is between the last filled and the first empty level there, a defect's included. The smooth cutoff is centred at 570 eV, or 510 eV in HSE06. The film is a bulk cell with no surfaces, whose plane is held at this strain from the same composition's stress-free wurtzite phase (positive is tensile). Its height is free. The cations are in one fixed quasi-random arrangement. Coordinations are Hoppe's effective ones, with their weighted bond lengths. The layered structure is the wurtzite's own cell, relaxed with each column's mean buckling held at zero, so it needn't be a minimum. Two cells' levels are lined up by the mean electrostatic potential at their O atoms. There is no vibrational, surface or interface energy.", "known_errors": ["The checks against measurements give mean differences, for r²SCAN+rVV10 unless another method is named. Our marks were set beforehand. A value's is in brackets, and changes between compositions or stresses have to be within 50% of their size, with 80% going the right way.", "The lattice constant a, against AlScN and GaScN films: 0.8% off on 13 values (mark 1%); the changes are 31% off; 9 of 9 go the right way. This met our marks.", "The ratio c/a, against AlScN, AlBN, GaScN and ZnMgO films: 0.9% off on 20 values (mark 1.5%); the changes are 33% off; 12 of 12 go the right way. This met our marks.", "The HSE06 gap, against AlScN, AlBN, AlYN and ZnMgO films: 12% off on 13 values (mark 10%); the changes are 39% off; 7 of 8 go the right way. This missed our marks.", "The dopant's share past which rock salt is lower than wurtzite, against where it first appears in films: 33% off on 4 values (mark 25%). This missed our marks. It's 49% against 35 to 40% in AlScN, 37% against 58% in ZnMgO, and 19% against 30% in AlCrN.", "Other dopants weren't checked, nor the effects of vacancies or strain.", "VASP's r²SCAN+rVV10 differs by 1% on 7 energies (of 339 meV per formula unit on average).", "In undoped crystals, on 33 energies (of 350 meV per formula unit on average), the differences from the RPA are 3% for r²SCAN+rVV10, 5% for r²SCAN, 9% for PBEsol, 6% for LDA and 4% for HSE06.", "A doped cell's stress-free phases are searched twice, the second time harder. So a lower form may remain.", "Another quasi-random arrangement of the dopants changed 36 energies between phases by 5% on average, and 27 meV per formula unit at most."], "energy_over_the_wurtzite_phase_meV_per_formula_unit": {"layered hexagonal (held flat)": {"r²SCAN+rVV10": 353.2, "r²SCAN": 334.9, "PBEsol": 324.6, "LDA": 358.3, "HSE06": 328.4, "methods_agree_on_the_sign": "yes"}}, "lowest_of_these": {"r²SCAN+rVV10": "wurtzite", "r²SCAN": "wurtzite", "PBEsol": "wurtzite", "LDA": "wurtzite", "HSE06": "wurtzite"}, "changes": {"from": "ZnO with Be on 8.33% of the cation sites, as a (0001) film at 0% biaxial strain", "the layered hexagonal (held flat) phase's energy over the wurtzite phase's, in meV per formula unit": {"r²SCAN+rVV10": 107.1, "r²SCAN": 95.3, "PBEsol": 84.4, "LDA": 94.6, "HSE06": 64.2, "methods_agree_on_the_sign": "yes"}, "the wurtzite phase's gap, in eV": {"r²SCAN+rVV10": -0.04, "r²SCAN": -0.04, "PBEsol": -0.05, "LDA": -0.04, "HSE06": -0.04, "methods_agree_on_the_sign": "yes"}, "the wurtzite phase's last filled and first empty levels, in eV": {"HSE06": [0.13, 0.09]}}, "phases": {"wurtzite": {"search": "PET-MAD relaxed 17 starts, of which 17 kept this phase, and r²SCAN+rVV10 refined 1.", "r²SCAN+rVV10": {"a_A": 3.083, "c_A": 5.272, "c_over_a": 1.71, "mean_u": 0.3648, "least_and_most_buckling_of_a_column_A": [0.67, 0.84], "volume_per_cation_site_A3": 21.69, "by_element": {"Zn": {"coordination": 4.0, "bond_A": 1.946, "bader_charge_e": 1.28}, "Be": {"coordination": 4.0, "bond_A": 1.667, "bader_charge_e": 1.76}, "O": {"coordination": 3.8, "bond_A": 1.902, "bader_charge_e": -1.32}}, "mean_stress_in_the_plane_GPa": -7.4}, "r²SCAN": {"a_A": 3.092, "c_A": 5.282}, "PBEsol": {"a_A": 3.086, "c_A": 5.284}, "LDA": {"a_A": 3.047, "c_A": 5.227}, "gap_eV": {"r²SCAN+rVV10": 1.43, "r²SCAN": 1.47, "PBEsol": 0.92, "LDA": 1.03, "HSE06": 2.77}}, "layered hexagonal (held flat)": {"r²SCAN+rVV10": {"a_A": 3.083, "c_A": 5.655, "c_over_a": 1.834, "mean_u": 0.5, "least_and_most_buckling_of_a_column_A": [0.0, 0.0], "volume_per_cation_site_A3": 23.27, "by_element": {"Zn": {"coordination": 3.5, "bond_A": 1.919, "bader_charge_e": 1.28}, "Be": {"coordination": 3.0, "bond_A": 1.537, "bader_charge_e": 1.75}, "O": {"coordination": 3.0, "bond_A": 1.836, "bader_charge_e": -1.32}}, "mean_stress_in_the_plane_GPa": -8.0}, "r²SCAN": {"a_A": 3.092, "c_A": 5.712}, "PBEsol": {"a_A": 3.086, "c_A": 5.742}, "LDA": {"a_A": 3.047, "c_A": 5.653}, "gap_eV": {"r²SCAN+rVV10": 1.36, "r²SCAN": 1.43, "PBEsol": 0.96, "LDA": 0.94, "HSE06": 2.67}, "last_filled_and_first_empty_levels'_shifts_from_the_wurtzite_phase_eV": {"HSE06": [-0.16, -0.27]}}}, "r²SCAN+rVV10_structure_of_the_wurtzite_phase": {"cell_A": [[9.249, 0.0, 0.0], [0.0, 10.679, 0.0], [0.0, 0.0, 10.543]], "fractional_positions": {"Zn": "0.0011 0.9964 0.0010; 0.1692 0.2514 0.0025; 0.9980 0.1660 0.2483; 0.1728 0.4177 0.2591; 0.0060 0.9988 0.5011; 0.1746 0.2471 0.4984; 0.9998 0.1655 0.7531; 0.1775 0.4185 0.7409; 0.0017 0.4985 0.0012; 0.1708 0.7512 0.0018; 0.9964 0.6689 0.2490; 0.1711 0.9185 0.2605; 0.0092 0.5015 0.5008; 0.1766 0.7489 0.5018; 0.9989 0.6689 0.7541; 0.1761 0.9180 0.7429; 0.3342 0.0016 0.0006; 0.4968 0.2613 0.9909; 0.3403 0.1648 0.2557; 0.5004 0.4241 0.2553; 0.4924 0.2531 0.5055; 0.3377 0.1655 0.7429; 0.3372 0.4976 0.9911; 0.4992 0.7502 0.0094; 0.3382 0.6611 0.2575; 0.5006 0.9117 0.2580; 0.4987 0.7463 0.4919; 0.3401 0.6542 0.7438; 0.4942 0.9155 0.7441; 0.6630 0.0005 0.9999; 0.8326 0.2523 0.0017; 0.6634 0.1696 0.2494; 0.8277 0.4265 0.2515; 0.6583 0.0024 0.5010; 0.8340 0.2525 0.5005; 0.6623 0.1738 0.7508; 0.8263 0.4204 0.7498; 0.6550 0.4995 0.0001; 0.8280 0.7473 0.0091; 0.8284 0.9109 0.2524; 0.6568 0.5043 0.4986; 0.8265 0.7457 0.4941; 0.6617 0.6599 0.7512; 0.8294 0.9131 0.7503", "Be": "0.3357 0.9988 0.4969; 0.4982 0.4180 0.7340; 0.3387 0.4953 0.4995; 0.6640 0.6659 0.2461", "O": "0.9994 0.9940 0.1864; 0.1710 0.2494 0.1873; 0.0022 0.1682 0.4319; 0.1913 0.4231 0.4455; 0.9994 0.9967 0.6845; 0.1660 0.2479 0.6812; 0.0001 0.1661 0.9371; 0.1664 0.4162 0.9256; 0.0046 0.4988 0.1859; 0.1719 0.7506 0.1878; 0.0044 0.6712 0.4327; 0.1901 0.9239 0.4449; 0.0002 0.5002 0.6846; 0.1713 0.7456 0.6852; 0.9987 0.6691 0.9384; 0.1691 0.9173 0.9274; 0.3373 0.9979 0.1827; 0.4990 0.2587 0.1774; 0.3375 0.1440 0.4405; 0.4788 0.4232 0.4383; 0.3365 0.0031 0.6557; 0.4990 0.2716 0.6890; 0.3339 0.1667 0.9271; 0.4984 0.4213 0.8975; 0.3336 0.4997 0.1741; 0.5175 0.7398 0.1953; 0.3344 0.6404 0.4433; 0.4789 0.9225 0.4422; 0.3544 0.4883 0.6633; 0.5016 0.7486 0.6751; 0.3362 0.6676 0.9285; 0.4979 0.9139 0.9287; 0.6636 0.0003 0.1846; 0.8316 0.2566 0.1855; 0.6616 0.1723 0.4334; 0.8326 0.4235 0.4361; 0.6641 0.0047 0.6846; 0.8342 0.2516 0.6835; 0.6644 0.1688 0.9343; 0.8283 0.4207 0.9348; 0.6622 0.5213 0.1874; 0.8105 0.7379 0.1939; 0.6632 0.6658 0.4060; 0.8310 0.9191 0.4362; 0.6450 0.4900 0.6836; 0.8281 0.7446 0.6784; 0.6634 0.6672 0.9327; 0.8312 0.9136 0.9351"}}, "run_times": ["one phase's search with PET-MAD, and its r²SCAN+rVV10 relaxations in our DFT code, 2 runs (96 atoms): 80 to 109 s each on 8 vCPUs (AMD EPYC).", "one phase's r²SCAN+rVV10 relaxations in our DFT code as a clamped film, with starts and steps from PET-MAD (96 atoms): 70 s on 8 vCPUs (AMD EPYC).", "one route's r²SCAN+rVV10 relaxations and elastic bands in our DFT code, with starts and steps from PET-MAD (96 atoms): 2,586 s on 8 vCPUs (AMD EPYC 9755).", "r²SCAN+rVV10 single points in our DFT code, with a search for lower electronic states and Bader charges (96 atoms): 629 s on 8 vCPUs (AMD EPYC 9755).", "the phases, bands and saddle relaxed again in r²SCAN, in our DFT code, with steps from PET-MAD (96 atoms): 1,553 s on 8 vCPUs (AMD EPYC 9755).", "r²SCAN single points in our DFT code, with a search for lower electronic states (96 atoms): 92 s on 8 vCPUs (AMD EPYC 9755).", "the phases, bands and saddle relaxed again in PBEsol, in our DFT code, with steps from PET-MAD (96 atoms): 1,337 s on 8 vCPUs (AMD EPYC 9755).", "PBEsol single points in our DFT code, with a search for lower electronic states (96 atoms): 91 s on 8 vCPUs (AMD EPYC 9755).", "the phases, bands and saddle relaxed again in LDA, in our DFT code, with steps from PET-MAD (96 atoms): 1,535 s on 8 vCPUs (AMD EPYC 9755).", "LDA single points in our DFT code, with a search for lower electronic states (96 atoms): 74 s on 8 vCPUs (AMD EPYC 9755).", "HSE06 single points in our DFT code, with a search for lower electronic states (96 atoms): 27 s on one H100."]}